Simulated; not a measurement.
{"formula": "Zr6Pd7Al16", "space_group": "Fm-3m", "property": "plasma frequency and Fermi velocity", "method": {"name": "r²SCAN", "program": "The DFT code and BoltzTraP2 26.3.1", "known_error": "In our tests on 28 metals, its plasma frequencies missed the measured ones by 13% in the median and were mostly too high, most of all in the magnets Fe and FeSn, at 1.7 and 2.6 times the measured."}, "notes": ["BoltzTraP2 interpolated the bands from 120 irreducible k-points. The sums over the Fermi surface are at 300 K, without spin–orbit coupling. The plasma frequency is Drude's, unscreened. All electrons are taken to have one mean free path λ, which isn't calculated. Correlations that make electrons heavier are left out."], "structure": {"cell": {"a": 12.369}, "sites": [["Zr", "24e", 0.3126, 0, 0], ["Pd", "4a", 0, 0, 0], ["Pd", "24d", 0, 0.25, 0.25], ["Al", "32f", 0.1203, 0.1203, 0.1203], ["Al", "32f", 0.3334, 0.3334, 0.3334]], "relaxed_in": "r²SCAN", "starting_structure": "a calculated one from the Materials Project"}, "values": {"plasma_frequency_eV": 2.7, "rms_fermi_velocity_1e5_m_per_s": 4.2, "resistivity_times_mean_free_path_1e-16_ohm_m2": 31.8}, "ground_state": {"method": "r²SCAN", "program": "dft", "energy_above_hull_meV_per_atom": 0, "magnetic_order": "none"}, "run_times": {"this_property": ["r²SCAN single point with band energies, 7 runs (29 atoms, 5×5×5 k-mesh): from 10 s (bands at 16 k-points) to 44 s (bands at 320 k-points) on 16 vCPUs (AMD EPYC), summing to 3.1 min.", "BoltzTraP2, band interpolation and Boltzmann transport, 4 runs (29 atoms, 7 bands): from 4 s (16 irreducible k-points) to 5 s (120 irreducible k-points) on 4 vCPUs (AMD EPYC), summing to 17 s.", "Together these used 50 vCPU-minutes."]}}